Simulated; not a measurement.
{"formula": "NdB2C2", "space_group": "P4/mbm", "property": "Bader charges", "method": {"name": "r²SCAN, with Bader's analysis of the density", "program": "our DFT code", "known_error": "In our tests on ten compounds of lanthanides with 4f in the core, our DFT code's charge on the lanthanide was 0.03 to 0.08 e higher than VASP's, and no other element's differed by more."}, "notes": ["A Bader charge is not an oxidation state: in a salt it's usually smaller, and in an alloy it also counts how the atoms share the space.", "Our own script averages the atoms' charges, and gives any maximum of the density on a bond between two like atoms of a non-metal or metalloid to those atoms.", "Electrons between the atoms, as in an electride, count as an atom's unless the density has a maximum there.", "The remaining notes are on the crystal's structure and ground state.", "Nd is calculated as trivalent, with its 4f electrons held in the core, so their moment and levels are left out. Its PAW file is pslibrary's, regenerated with an added f projector that was set by agreement with VASP."], "structure": {"cell": {"a": 5.379, "c": 3.835}, "sites": [["Nd", "2a", 0, 0, 0], ["B", "4h", 0.1378, 0.6378, 0.5], ["C", "4h", 0.3391, 0.8391, 0.5]], "relaxed_in": "r²SCAN", "starting_structure": "a measured one from the Crystallography Open Database"}, "values": {"mean_charges_e": {"Nd": 1.73, "B": 1.72, "C": -2.58}, "mean_basin_volumes_Å3": {"Nd": 17.9, "B": 3.7, "C": 15.1}}, "ground_state": {"method": "r²SCAN", "program": "our DFT code", "energy_above_hull_meV_per_atom": 0, "magnetic_order_without_4f_moments": "none"}, "run_times": {"this_property": ["Our DFT code, r²SCAN single point with Bader charges (10 atoms, 784 k-points): 31 s on 4 vCPUs (Intel Xeon)."]}}